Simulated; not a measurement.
{"formula": "Np2Ni2In", "space_group": "P4/mbm", "property": "Bader charges", "method": {"name": "r²SCAN, with Bader's analysis of the density", "program": "our DFT code", "known_error": "In our tests on over 100 crystals, our DFT code's and VASP's mean charges of an element differed by 0.01 e in the median, and by about 0.3 e at most, in perchlorates, where our DFT code's match a calculation with all the electrons."}, "notes": ["A Bader charge is not an oxidation state: in a salt it's usually smaller, and in an alloy it also counts how the atoms share the space.", "Our own script averages the atoms' charges, and gives any maximum of the density on a bond between two like atoms of a non-metal or metalloid to those atoms.", "Electrons between the atoms, as in an electride, count as an atom's unless the density has a maximum there.", "The values leave out spin–orbit coupling.", "The remaining notes are on the crystal's structure and ground state.", "A partly filled 5f shell has several states in r²SCAN, and a calculation can end in one that is up to 0.1 eV per atom above the lowest, with another gap and another ranking of the magnetic orders. In our tests, r²SCAN's volumes for metals with moments on uranium, plutonium or americium ran from 6% too small to 15% too large.", "The ground state's moments on neptunium are the spins alone, without the orbital moments that spin–orbit coupling brings. The real moments on neptunium, and their order, may be quite different, and in many such metals they vanish.", "DFT can miss strong correlation in the 5f bands of neptunium, so the real states at the Fermi level may be quite different.", "r²SCAN can give a metal moments that are too large, or that the real one lacks, and can choose the wrong order."], "caution": "The crystal's structure or ground state is in some doubt; see the notes after the results.", "values": {"mean_charges_e": {"Np": 1.14, "Ni": -0.92, "In": -0.45}, "mean_basin_volumes_Å3": {"Np": 21.4, "Ni": 16.6, "In": 23.6}}, "structure": {"cell": {"a": 7.393, "c": 3.646}, "sites": [["Np", "4g", 0.1728, 0.6728, 0], ["Ni", "4h", 0.3769, 0.8769, 0.5], ["In", "2b", 0, 0, 0.5]], "relaxed_in": "r²SCAN", "starting_structure": "a calculated one from the Materials Project"}, "ground_state": {"method": "r²SCAN", "program": "our DFT code", "energy_above_hull_meV_per_atom": 23, "magnetic_order": "antiferromagnetic"}, "notes_on_the_results": {"notes": ["The remaining notes are on the crystal's structure and ground state.", "In its magnetic order, a distortion shifts atoms by up to 0.02 Å, which is averaged out in the structure that is given.", "Spin–orbit coupling takes the ground state's density of states at the Fermi level from 1.06 to 0.81 per eV per atom. So large a change may come from a sharp peak, and is then unreliable."]}, "run_times": {"this_property": ["Our DFT code, r²SCAN single point with Bader charges (20 atoms, 250 k-points, spin-polarised): 9.9 min on 16 vCPUs (AMD EPYC)."]}}